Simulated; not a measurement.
{"material": "amorphous Si₅₉Al₃₂Zr₉ oxynitride with 32% N", "family": "silicate glasses and oxynitrides", "design": {"base": "Si", "second": "Al", "second_percent": 32, "third": "Zr", "third_percent": 9, "fourth": null, "fourth_percent": 0, "nitrogen": 32}, "nominal_atomic_percent": {"Al": 12.37, "N": 19.63, "O": 41.71, "Si": 22.81, "Zr": 3.48}, "method": "One cell of this glass, which learned potentials quenched from the melt and DFT then relaxed. One cell's values scatter about the glass's. Springs kept the hot anions from pairing. So fast a quench leaves more disorder than a real glass has, and the composition may really crystallise or unmix. VASP then calculated the cells in r²SCAN+rVV10 at one k-point, without spin. A cell counts as relaxed if no force is over 0.15 eV/Å. A learned potential proposes how the ions follow a strain or a field, and directions in which it slides are pinned. That can leave one cell's modulus a fifth too high. The moduli are Voigt's averages, an upper bound. Neighbours are counted within 1.32 times the cation's usual distance to its three nearest anions, and their means are over the cations. The mean bond length averages each kind of bond's median. The formation energy is from the elements' crystals and molecules, whose runs had their own cutoff and k-meshes, with no correction. The electrons' responses are plain r²SCAN's. The spectrum is of independent electrons on a finer mesh, with the empty bands raised by HSE06's shift. Tauc's line is fitted where α is 30,000 to 200,000 per cm, and no gap is given where it ends well below the cells' lowest transitions. The index is at 633 nm, from ε∞ in a finite field, with that spectrum's dispersion.", "check_against_measurements": {"summary": "Against measurements on dense films and bulk glasses of oxides and oxynitrides, this method's mean error, and its root-mean-square error in a change, were: density 1% low and 5% (45 cases); Young's modulus 18% low and 21% (29 cases); index 1% high and 3% (34 cases); dielectric constant κ 3% low and 37% (76 cases); Tauc gap 13% low and 23% (31 cases, and 1 with no value). Over amorphous materials of all sorts, they were 1% high and 2% for 50 bond lengths, and 1% high and 13% for 53 coordination numbers. No formation energy or thermal conductivity was compared.", "properties": {"density": {"bar": "met", "least_change_taken_as_resolved": "12%"}, "Young's modulus": {"bar": "missed, with an error in a change of 21% (23% among films), against a bar of 11% and 64% for predicting no change", "least_change_taken_as_resolved": "26%"}, "refractive index": {"bar": "missed, with an error in a change of 4.1% among films, against a bar of 3.5% and 19% for predicting no change", "least_change_taken_as_resolved": "7%"}, "dielectric constant κ": {"bar": "missed, with an error in a change of 37% (45% among films), against a bar of 15% and 90% for predicting no change", "least_change_taken_as_resolved": "45%"}, "Tauc gap": {"bar": "missed, with an error in a change of 23%, against a bar of 9% and 39% for predicting no change", "least_change_taken_as_resolved": "26%"}, "mean bond length": {"bar": "missed, with an error in a change of 2.7% among films, against a bar of 2% and 22% for predicting no change", "least_change_taken_as_resolved": "4%"}, "mean coordination number": {"bar": "missed, with an error in a change of 13% (15% among films), against a bar of 10% and 69% for predicting no change", "least_change_taken_as_resolved": "17%"}}}, "atoms_in_the_cell": {"Al": 13, "N": 19, "O": 41, "Si": 22, "Zr": 3}, "density_g_per_cm3": 2.979, "youngs_modulus_gpa": 130.054, "mean_coordination": 4.184, "mean_bond_length_angstrom": 1.775, "formation_energy_ev_per_atom": -2.419, "bulk_modulus_gpa": 86.195, "shear_modulus_gpa": 52.083, "failures": [], "structure_from_the_learned_potential": {"cubic_cell_side_angstrom": 10.659, "positions_angstrom": {"Al": [[7.497, 3.655, 10.048], [5.658, 7.22, 0.546], [5.923, 4.434, 5.391], [10.308, 4.103, 0.393], [8.692, 6.176, 10.401], [3.187, 1.233, 0.566], [4.761, 8.693, 8.356], [7.601, 8.577, 6.793], [1.783, 0.212, 6.192], [1.409, 0.614, 3.167], [3.474, 2.607, 4.804], [0.101, 1.631, 8.634], [10.012, 6.378, 3.561]], "N": [[1.973, 1.667, 1.842], [8.491, 4.425, 0.747], [9.767, 0.255, 9.459], [4.951, 8.557, 4.296], [3.355, 6.668, 5.956], [3.041, 10.247, 10.4], [6.459, 0.043, 3.14], [3.292, 1.113, 5.768], [4.037, 4.908, 8.088], [4.812, 2.362, 3.608], [4.212, 10.413, 7.956], [8.544, 5.304, 3.432], [0.557, 0.741, 4.852], [4.405, 8.285, 1.327], [2.002, 3.297, 4.015], [10.038, 3.317, 4.961], [3.544, 7.678, 9.277], [1.664, 4.437, 6.58], [9.625, 1.386, 7.071]], "O": [[10.369, 5.671, 10.177], [8.7, 0.963, 4.385], [8.743, 1.154, 1.608], [4.971, 5.798, 10.521], [10.65, 7.206, 2.222], [7.533, 10.179, 0.153], [8.635, 7.86, 9.987], [5.563, 8.152, 6.843], [2.329, 5.366, 9.973], [4.206, 4.064, 5.592], [9.347, 9.408, 6.762], [8.092, 5.041, 8.981], [1.733, 8.167, 0.671], [7.585, 9.777, 8.247], [0.596, 6.795, 7.702], [6.069, 8.304, 9.708], [6.159, 4.241, 2.135], [5.845, 3.507, 9.617], [3.454, 3.941, 1.776], [0.675, 5.608, 4.457], [0.153, 3.187, 9.499], [8.876, 9.556, 2.947], [5.174, 2.272, 7.339], [4.897, 1.708, 1.289], [1.415, 9.169, 5.891], [5.851, 0.152, 5.799], [8.748, 5.101, 6.239], [1.572, 0.662, 7.998], [10.09, 7.599, 4.852], [2.518, 7.968, 3.196], [3.784, 10.434, 2.88], [0.784, 9.68, 2.82], [8.01, 2.053, 9.929], [6.422, 4.505, 7.176], [5.89, 6.134, 5.087], [7.734, 7.046, 7.503], [3.149, 1.946, 9.597], [7.224, 3.471, 4.816], [7.203, 6.539, 1.221], [0.717, 4.089, 1.722], [7.527, 9.008, 5.097]], "Si": [[8.614, 4.273, 4.808], [9.872, 1.683, 5.371], [6.176, 9.752, 4.59], [5.246, 3.671, 8.171], [3.004, 0.454, 8.94], [8.158, 0.325, 2.901], [8.587, 0.762, 10.638], [7.55, 8.978, 9.748], [1.981, 3.302, 2.312], [4.867, 3.269, 2.168], [9.121, 10.601, 7.878], [4.661, 0.815, 6.705], [7.587, 5.096, 2.022], [3.179, 8.593, 0.057], [3.962, 8.712, 2.901], [7.757, 5.484, 7.446], [1.213, 8.218, 2.176], [3.757, 5.962, 9.489], [0.937, 4.102, 5.031], [3.27, 5.065, 6.558], [4.885, 7.326, 5.532], [5.024, 0.89, 2.802]], "Zr": [[9.905, 9.525, 4.654], [0.939, 5.112, 8.664], [1.27, 7.198, 5.941]]}}, "structure_relaxed_by_dft": {"cubic_cell_side_angstrom": 10.646, "positions_angstrom": {"Al": [[7.478, 3.657, 10.05], [5.658, 7.215, 0.543], [5.922, 4.415, 5.395], [10.291, 4.096, 0.392], [8.672, 6.185, 10.416], [3.18, 1.252, 0.555], [4.761, 8.68, 8.346], [7.602, 8.564, 6.77], [1.797, 0.202, 6.186], [1.443, 0.601, 3.172], [3.477, 2.609, 4.795], [0.101, 1.631, 8.623], [9.98, 6.384, 3.571]], "N": [[1.973, 1.67, 1.842], [8.483, 4.412, 0.767], [9.756, 0.252, 9.445], [4.943, 8.542, 4.289], [3.355, 6.658, 5.949], [3.047, 10.247, 10.391], [6.445, 0.044, 3.128], [3.296, 1.111, 5.751], [4.036, 4.902, 8.083], [4.81, 2.365, 3.59], [4.212, 10.397, 7.943], [8.516, 5.304, 3.453], [0.568, 0.732, 4.848], [4.399, 8.272, 1.325], [2.011, 3.313, 4.012], [10.033, 3.303, 4.942], [3.534, 7.673, 9.262], [1.656, 4.445, 6.579], [9.613, 1.382, 7.064]], "O": [[10.342, 5.667, 10.165], [8.701, 0.938, 4.373], [8.73, 1.161, 1.603], [4.971, 5.793, 10.507], [10.621, 7.193, 2.221], [7.505, 10.187, 0.138], [8.625, 7.864, 9.979], [5.566, 8.145, 6.831], [2.321, 5.363, 9.963], [4.205, 4.051, 5.599], [9.347, 9.394, 6.742], [8.061, 5.049, 8.999], [1.728, 8.171, 0.672], [7.583, 9.767, 8.223], [0.586, 6.81, 7.701], [6.059, 8.298, 9.688], [6.144, 4.245, 2.127], [5.827, 3.492, 9.625], [3.443, 3.949, 1.764], [0.659, 5.607, 4.449], [0.148, 3.183, 9.491], [8.854, 9.531, 2.909], [5.179, 2.265, 7.333], [4.89, 1.706, 1.274], [1.456, 9.146, 5.889], [5.86, 0.157, 5.789], [8.749, 5.057, 6.261], [1.573, 0.664, 7.984], [10.057, 7.596, 4.862], [2.504, 7.948, 3.196], [3.763, 10.418, 2.885], [0.778, 9.665, 2.827], [8.016, 2.066, 9.915], [6.417, 4.491, 7.179], [5.888, 6.114, 5.081], [7.739, 7.035, 7.482], [3.148, 1.957, 9.571], [7.217, 3.44, 4.826], [7.207, 6.536, 1.217], [0.706, 4.093, 1.724], [7.525, 8.994, 5.077]], "Si": [[8.605, 4.25, 4.813], [9.871, 1.673, 5.365], [6.17, 9.74, 4.58], [5.234, 3.658, 8.175], [3.005, 0.454, 8.924], [8.144, 0.32, 2.885], [8.583, 0.765, 10.62], [7.537, 8.978, 9.728], [1.972, 3.304, 2.31], [4.853, 3.272, 2.152], [9.125, 10.58, 7.865], [4.66, 0.813, 6.693], [7.579, 5.087, 2.034], [3.174, 8.591, 0.054], [3.951, 8.694, 2.899], [7.751, 5.471, 7.454], [1.201, 8.202, 2.175], [3.75, 5.958, 9.48], [0.936, 4.103, 5.026], [3.268, 5.06, 6.554], [4.883, 7.31, 5.525], [5.009, 0.889, 2.793]], "Zr": [[9.888, 9.523, 4.616], [0.922, 5.117, 8.654], [1.262, 7.188, 5.933]]}}, "run_times": ["melt and quench on the learned potential PET-MAD-S 1.6 (with VASP's single points, to correct its pressure), 6 runs (98 to 101 atoms): 5,999 to 6,560 s each on 4 vCPUs (AMD EPYC).", "r²SCAN+rVV10 relaxation in VASP, 6 runs (98 to 101 atoms): 351 to 848 s each on 16 vCPUs (AMD EPYC).", "r²SCAN response to a field in VASP, 4 runs (98 to 101 atoms): 1,294 to 1,784 s each on 16 vCPUs (AMD EPYC).", "r²SCAN+rVV10 force constants in VASP, 4 runs (98 to 101 atoms): 398 to 785 s each on 16 vCPUs (AMD EPYC, Intel Xeon).", "r²SCAN+rVV10 elastic constants in VASP, 6 runs (98 to 101 atoms): 833 to 1,848 s each on 16 vCPUs (AMD EPYC).", "HSE06 levels in VASP, 4 runs (98 to 101 atoms): 140 to 251 s each on 16 vCPUs (AMD EPYC).", "r²SCAN optical spectrum in VASP, 4 runs (98 to 101 atoms): 554 to 1,390 s each on 16 vCPUs (AMD EPYC)."]}